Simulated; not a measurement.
{"formula": "Rh3Ir3Pt", "space_group": "R-3", "property": "Bader charges", "method": {"name": "r²SCAN, with Bader's analysis of the density", "program": "our DFT code", "known_error": "In our tests on over 100 crystals, our DFT code's and VASP's mean charges of an element differed by 0.01 e in the median, and by about 0.3 e at most, in perchlorates, where our DFT code's match a calculation with all the electrons."}, "notes": ["A Bader charge is not an oxidation state: in a salt it's usually smaller, and in an alloy it also counts how the atoms share the space.", "Our own script averages the atoms' charges, and gives any maximum of the density on a bond between two like atoms of a non-metal or metalloid to those atoms.", "Electrons between the atoms, as in an electride, count as an atom's unless the density has a maximum there.", "The values leave out spin–orbit coupling."], "structure": {"cell": {"a": 7.179, "c": 13.307}, "sites": [["Rh", "18f", 0.0439, 0.2368, 0.4174], ["Ir", "18f", 0.0487, 0.2371, 0.918], ["Pt", "6c", 0, 0, 0.2492]], "relaxed_in": "r²SCAN", "starting_structure": "a calculated one from the Alexandria database"}, "values": {"mean_charges_e": {"Rh": 0.1, "Ir": -0.02, "Pt": -0.23}, "mean_basin_volumes_Å3": {"Rh": 13.3, "Ir": 14.6, "Pt": 15.1}}, "ground_state": {"method": "r²SCAN", "program": "our DFT code", "energy_above_hull_meV_per_atom": 36, "magnetic_order": "none"}, "run_times": {"this_property": ["Our DFT code, r²SCAN single point with Bader charges (14 atoms, 484 k-points): 27 s on 16 vCPUs (Intel Xeon)."]}}